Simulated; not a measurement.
{"formula": "Pr9Sb5O5", "space_group": "P4/n", "property": "plasma frequency and Fermi velocity", "method": {"name": "r²SCAN+rVV10", "program": "Our DFT code and BoltzTraP2 26.3.1", "known_error": "In our tests on 28 metals, its plasma frequencies missed the measured ones by 13% in the median and were mostly too high, most of all in the magnets Fe and FeSn, at 1.7 and 2.6 times the measured."}, "notes": ["BoltzTraP2 interpolated the bands from 4890 irreducible k-points. The sums over the Fermi surface are at 300 K, without spin–orbit coupling. The plasma frequency is Drude's, unscreened. All electrons are taken to have one mean free path λ, which isn't calculated. Correlations that make electrons heavier are left out.", "The remaining notes are on the crystal's structure and ground state.", "Pr is calculated as trivalent, with its 4f electrons held in the core, so their moment and levels are left out. Its PAW file is pslibrary's, regenerated with an added f projector that was set by agreement with VASP.", "The ground state's values with spin–orbit coupling are our DFT code's without it, plus the changes that VASP finds in r²SCAN, since our DFT code can't add it with our PAW files that hold 4f electrons in the core."], "structure": {"origin_choice": 2, "cell": {"a": 10.285, "c": 9.262}, "sites": [["Pr", "2c", 0.25, 0.25, 0.1675], ["Pr", "8g", 0.0235, 0.1686, 0.5013], ["Pr", "8g", 0.0462, 0.6469, 0.1546], ["Sb", "2c", 0.25, 0.25, 0.814], ["Sb", "8g", 0.0531, 0.653, 0.7988], ["O", "2c", 0.25, 0.25, 0.4324], ["O", "8g", 0.025, 0.6289, 0.4094]], "relaxed_in": "r²SCAN+rVV10", "starting_structure": "a measured one from the Crystallography Open Database"}, "values": {"plasma_frequency_eV": 2.04, "rms_fermi_velocity_1e5_m_per_s": 3.95, "resistivity_times_mean_free_path_1e-16_ohm_m2": 50.5, "lowest_plasma_frequency_eV": 1.06, "highest_plasma_frequency_eV": 2.38, "resistivity_times_mean_free_path_along_best_axis_1e-16_ohm_m2": 38.2, "resistivity_times_mean_free_path_along_worst_axis_1e-16_ohm_m2": 143}, "ground_state": {"method": "r²SCAN+rVV10", "program": "our DFT code", "energy_above_hull_meV_per_atom": 0, "magnetic_order_without_4f_moments": "none"}, "notes_on_the_results": {"notes": ["The plasma frequency is 2.38 eV in the ab plane and 1.06 along c, with a root mean square of 2.04. On their own k-mesh, these sums have 0.26 states per eV and atom at the Fermi level.", "The resistivity times λ is 38.2 × 10⁻¹⁶ Ω m² in the ab plane and 143 along c, with a harmonic mean of 50.5."]}, "run_times": {"this_property": ["Our DFT code, r²SCAN+rVV10 single point with band energies, 19 runs (38 atoms, 54 k-points): from 49 s (bands at 20 k-points) to 10 min (bands at 861 k-points) on 16 vCPUs, summing to 88 min.", "BoltzTraP2, band interpolation and Boltzmann transport, 6 runs (38 atoms, 7 bands): from 2 s (42 irreducible k-points) to 16 s (1,723 irreducible k-points) on 4 vCPUs (AMD EPYC), summing to 31 s.", "BoltzTraP2, band interpolation and Boltzmann transport (38 atoms, 7 bands, 4,890 irreducible k-points): 82 s on 32 vCPUs (AMD EPYC).", "Together these used 24 vCPU-hours."]}}